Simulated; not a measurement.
{"formula": "Fr2AgBiBr6", "space_group": "Fm-3m", "property": "refractive index and optical absorption", "method": {"name": "r²SCAN with spin–orbit coupling, by independent particles, with the shift that would give HSE06's gap without the coupling, and without excitons, local fields or phonons", "program": "dft", "known_error": "In our tests it missed 15 measured gaps of compounds of Tl, Pb or Bi by 0.4 eV on average, mostly too low, and eight refractive indices were 4% too high."}, "notes": ["Each transition is smeared by 0.1 eV, which limits how well an onset is placed.", "The remaining notes are on the crystal's structure and ground state.", "Nearly all the compounds of Fr from which the hull is built are copies of like elements' compounds, so a missing competing phase is likelier than usual.", "r²SCAN+rVV10 puts Cu's and Ag's filled d levels too high, so such a compound's gap is typically 1 to 2 eV too narrow, and can close.", "With spin–orbit coupling a gap in r²SCAN+rVV10 is usually too narrow, so it needn't be nearer the real one than the gap without."], "caution": "Some of these results are doubtful; see the notes after them.", "structure": {"cell": {"a": 11.269}, "sites": [["Fr", "8c", 0.25, 0.25, 0.25], ["Ag", "4a", 0, 0, 0], ["Bi", "4b", 0.5, 0.5, 0.5], ["Br", "24e", 0.2475, 0, 0]], "relaxed_in": "r²SCAN+rVV10", "starting_structure": "a guess, made by putting other elements into another crystal's structure, with its cell estimated from like compounds, by learned potentials and a fit to DFT's volumes"}, "values": {"refractive_index_at_long_wavelengths": 2.25, "electronic_permittivity": 5.04, "refractive_index_at_589_nm": 2.6, "abbe_number": null, "onset_of_direct_absorption_at_1_per_μm_eV": 2.44, "onset_above_band_gap_eV": 0.63, "onset_of_direct_absorption_at_10_per_μm_eV": 2.54, "direct_absorption_at_589_nm_per_μm": 0, "efficiency_of_an_ideal_solar_cell_0.5_μm_thick_by_direct_absorption_percent": 9.5}, "ground_state": {"method": "r²SCAN+rVV10", "program": "dft", "energy_above_hull_meV_per_atom": 0, "magnetic_order": "none"}, "notes_on_the_results": {"notes": ["Every transition is moved up by 0.51 eV, which without the coupling would make the least direct gap 3.20 eV, as in HSE06. The coupling narrows r²SCAN's least direct gap by 0.76 eV, to 1.93 eV, which the shift makes 2.44 eV. It narrows r²SCAN's band gap by 0.28 eV, and the same change turns the 2.09 eV in HSE06 into 1.81 eV.", "Up to 9 eV, the mean ε₂, smoothed by 0.1 eV, has peaks of 6.2 at 2.8 eV, 4.5 at 4.4 eV and 4.4 at 8.6 eV.", "The index rises by 0.8037 from 656 to 486 nm, for an Abbe number of 2.0, which doesn't count, since the crystal absorbs at or near those wavelengths.", "Sunlight (AM1.5G) offers 19.5 mA/cm² above the band gap of 1.81 eV, of which a film 500 nm thick on a mirror, with no reflection at its front, absorbs 7.0 by direct transitions. With only the radiative loss of a perfect absorber with that gap, a film's efficiency would be 9.5%. With so indirect a gap a real film also absorbs with a phonon's help, as silicon does, and could be far more efficient.", "Without the coupling, by the same functional and shift, absorption would reach 1 per μm at 3.20 eV, which is 1.11 eV above its band gap of 2.09 eV; the index at 589 nm would be 2.33; a film's efficiency would be 1.7%."]}, "run_times": {"this_property": ["r²SCAN single point, 2 runs (10 atoms): 7 s (3×3×3 k-mesh) and 14 s (5×5×5 k-mesh) on 4 vCPUs (Intel Xeon).", "r²SCAN single point with band energies, 5 runs (10 atoms, 3×3×3 k-mesh): from 10 s (bands at 11 k-points) to 23 s (bands at 17 k-points) on 4 vCPUs (Intel Xeon), summing to 69 s.", "HSE06 single point with band energies (10 atoms, 3×3×3 k-mesh, bands at 4 k-points): 9 s on 16 vCPUs (AMD EPYC).", "r²SCAN+SOC single point with band energies (10 atoms, 3×3×3 k-mesh, with a search for the band edges over many further k-points): 78 s on 16 vCPUs (Intel Xeon).", "r²SCAN+SOC single point with independent-particle optics (10 atoms, 4×4×4 k-mesh, 24×24×24 k-mesh for the optics, 122 empty bands): 59 min on 32 vCPUs (Intel Xeon).", "r²SCAN single point with independent-particle optics (10 atoms, 4×4×4 k-mesh, 24×24×24 k-mesh for the optics, 61 empty bands): 3.6 min on 16 vCPUs (Intel Xeon).", "r²SCAN single point with independent-particle optics (10 atoms, 4×4×4 k-mesh, 61 empty bands, k·p interpolation between the k-points): 92 s on 4 vCPUs (AMD EPYC).", "Together these used 33 vCPU-hours."]}}